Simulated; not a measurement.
{"formula": "NiSc2TiO6", "space_group": "R3", "property": "infrared spectrum", "method": {"name": "r²SCAN+U (U = 2.4 eV on Ni and 1.4 eV on Ti), from the harmonic vibrations at Γ and the Born charges, with those charges from Berry phases, and with the electronic permittivity in HSE06", "program": "dft", "known_error": "In our tests of r²SCAN on 200 measured infrared and Raman lines of 41 crystals, half of the frequencies were within 1.6% and nine in ten within 7%, soft ones worst, but no intensity was compared with a measurement; none of those tests was on a magnet."}, "notes": ["In our tests HSE06's electronic permittivity was 5% below the measured one in MnO, and 7 to 25% below PBEsol+U's in four oxides.", "By symmetry, the optical modes are 9A + 9E, seen in both Raman and infrared spectra.", "Only a few kinds of bond are examined in naming a mode's motion, so it may also stretch others.", "The lines are at their harmonic, transverse frequencies. Stability away from Γ wasn't calculated. Intensities are areas, averaged over directions and for a mole of the formula as it's written. A relative one has the largest as 100. Brackets give the direction of the field that is absorbed. Only the main shares of the kinetic energy are given.", "The remaining notes are on the crystal's structure and ground state.", "In our tests on oxides of divalent Mn or Ni, the gap in r²SCAN with a U was mostly too narrow, by up to 1.8 eV.", "r²SCAN+U can choose the wrong magnetic order, or give one to a crystal that really has none."], "caution": "Some of these results are doubtful; see the notes after them.", "values": {"infrared_active_lines": 18, "strongest_line_cm-1": 422, "its_intensity_km_per_mol": 2520, "total_intensity_km_per_mol": 11977, "highest_polar_longitudinal_frequency_cm-1": 763, "lines": [{"frequency_cm-1": 190, "symmetry": "A (∥ c)", "relative_intensity": 0, "raman_active": true, "kinetic_energy": "Ni 44%, Sc 37%, Ti 17%"}, {"frequency_cm-1": 233, "symmetry": "E (⊥ c)", "relative_intensity": 0, "raman_active": true, "kinetic_energy": "Ni 70%, Sc 19%"}, {"frequency_cm-1": 239, "symmetry": "A (∥ c)", "relative_intensity": 3, "raman_active": true, "kinetic_energy": "Sc 52%, Ni 29%, Ti 15%"}, {"frequency_cm-1": 251, "symmetry": "E (⊥ c)", "relative_intensity": 6, "raman_active": true, "kinetic_energy": "Sc 55%, Ti 25%, O 19%"}, {"frequency_cm-1": 285, "symmetry": "E (⊥ c)", "relative_intensity": 33, "raman_active": true, "kinetic_energy": "O 79%, Sc 19%"}, {"frequency_cm-1": 293, "symmetry": "A (∥ c)", "relative_intensity": 80, "raman_active": true, "kinetic_energy": "O 63%, Sc 34%"}, {"frequency_cm-1": 321, "symmetry": "E (⊥ c)", "relative_intensity": 70, "raman_active": true, "kinetic_energy": "O 61%, Sc 30%"}, {"frequency_cm-1": 353, "symmetry": "E (⊥ c)", "relative_intensity": 46, "raman_active": true, "kinetic_energy": "O 58%, Sc 21%, Ti 21%"}, {"frequency_cm-1": 370, "symmetry": "A (∥ c)", "relative_intensity": 7, "raman_active": true, "kinetic_energy": "O 88%"}, {"frequency_cm-1": 412, "symmetry": "A (∥ c)", "relative_intensity": 3, "raman_active": true, "kinetic_energy": "O 45%, Sc 26%, Ti 26%"}, {"frequency_cm-1": 422, "symmetry": "E (⊥ c)", "relative_intensity": 100, "raman_active": true, "kinetic_energy": "O 88%"}, {"frequency_cm-1": 451, "symmetry": "A (∥ c)", "relative_intensity": 28, "raman_active": true, "kinetic_energy": "O 77%"}, {"frequency_cm-1": 460, "symmetry": "E (⊥ c)", "relative_intensity": 24, "raman_active": true, "kinetic_energy": "O 68%, Ti 21%"}, {"frequency_cm-1": 499, "symmetry": "A (∥ c)", "relative_intensity": 17, "raman_active": true, "kinetic_energy": "O 90%", "motion": "stretches Ti–O"}, {"frequency_cm-1": 512, "symmetry": "E (⊥ c)", "relative_intensity": 48, "raman_active": true, "kinetic_energy": "O 93%"}, {"frequency_cm-1": 567, "symmetry": "E (⊥ c)", "relative_intensity": 1, "raman_active": true, "kinetic_energy": "O 95%"}, {"frequency_cm-1": 623, "symmetry": "A (∥ c)", "relative_intensity": 3, "raman_active": true, "kinetic_energy": "O 99%"}, {"frequency_cm-1": 688, "symmetry": "A (∥ c)", "relative_intensity": 3, "raman_active": true, "kinetic_energy": "O 99%", "motion": "stretches Ti–O"}]}, "structure": {"cell": {"a": 5.196, "c": 13.939}, "sites": [["Ni", "3a", 0, 0, 0], ["Sc", "3a", 0, 0, 0.2104], ["Sc", "3a", 0, 0, 0.7069], ["Ti", "3a", 0, 0, 0.4992], ["O", "9b", 0.0084, 0.371, 0.7697], ["O", "9b", 0.0099, 0.7124, 0.599]], "relaxed_in": "r²SCAN+U (U = 2.4 eV on Ni and 1.4 eV on Ti)", "starting_structure": "a calculated one from the Alexandria database"}, "ground_state": {"method": "r²SCAN+U", "program": "dft", "energy_above_hull_meV_per_atom": 24, "magnetic_order": "antiferromagnetic"}, "notes_on_the_results": {"notes": ["The second strongest line, at 293 cm⁻¹, is 80% as strong as the strongest, so a small error could make them change places.", "The Born charges, as means over directions and each element's atoms, are 2.21 for Ni, 3.98 for Sc, 5.22 for Ti and −2.56 for O. A line's dipole needn't follow from the mean Born charges, since their principal values run from −3.94 to −1.48 for O."]}, "run_times": {"this_property": ["r²SCAN+U finite-difference Γ-point phonons with their ground state (20 atoms, 49 k-points, spin-polarised): 5.7 min on 16 vCPUs (Intel Xeon).", "r²SCAN+U single point with Berry-phase polarisation, 21 runs (20 atoms, 5×5×5 k-mesh, spin-polarised): 13 to 70 s each on 16 vCPUs, summing to 14 min.", "HSE06 single point (20 atoms, 16 k-points, spin-polarised): 12 s on 16 vCPUs (AMD EPYC).", "HSE06 DFPT permittivity and Born charges with their ground state (20 atoms, 16 k-points, further k-points of its own for the field's response, spin-polarised): 4.7 min on 16 vCPUs (Intel Xeon).", "Together these used 6.5 vCPU-hours."]}}